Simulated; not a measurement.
{"formula": "Zr2FeIr2CuAl2", "space_group": "P-4m2", "property": "electric field gradients and quadrupole couplings", "method": {"name": "r²SCAN", "program": "dft", "known_error": "These runs use the DFT code's usual PAW data, as the ground state did."}, "notes": ["The gradients are for atoms at rest. Vzz is the tensor's principal value of largest size. A coupling is the size of eQVzz/h, for the isotope's tabulated quadrupole moment Q (Stone, IAEA, INDC(NDS)-0833, 2021). A site's number counts its element's sites in the structure's order.", "Spin–orbit coupling is left out, which can move the gradients at and beside Ir. In our tests it moved some heavy elements' by next to nothing, and Bi's in Bi₂Se₃ by over half.", "The gradients are those of the magnetic state, whose order, uneven filling of the orbitals or slight distortion can give a site a gradient or an asymmetry that the structure's symmetry forbids. Where it makes a site's atoms differ, the largest is given. An NQR line leaves out the hyperfine field of that order, which would split it.", "The remaining notes are on the crystal's structure and ground state.", "r²SCAN puts the magnetic metals Cr, Fe and Co too low in energy beside many of their compounds, so one that has been made can seem unstable, most of all where that element is among its competing phases.", "r²SCAN can give a metal moments that are too large, or that the real one lacks, and can choose the wrong order."], "caution": "Some of these results are doubtful; see the notes after them.", "structure": {"cell": {"a": 4.429, "c": 6.278}, "sites": [["Zr", "2g", 0, 0.5, 0.2483], ["Fe", "1a", 0, 0, 0], ["Ir", "1b", 0.5, 0.5, 0], ["Ir", "1d", 0, 0, 0.5], ["Cu", "1c", 0.5, 0.5, 0.5], ["Al", "2g", 0, 0.5, 0.7537]], "relaxed_in": "r²SCAN", "starting_structure": "a calculated one from the Open Quantum Materials Database"}, "values": {"sites": {"Zr": {"Vzz_1e21_V_per_m2": 0.99, "asymmetry": 0.65, "isotope": "91Zr", "quadrupole_coupling_size_MHz": 4.2, "highest_NQR_line_MHz": 1.18}, "Fe": {"Vzz_1e21_V_per_m2": -0.97, "asymmetry": 0.0}, "Ir1": {"Vzz_1e21_V_per_m2": 6.09, "asymmetry": 0.0, "Vzz_axis": "along c", "isotope": "191Ir", "quadrupole_coupling_size_MHz": 120, "highest_NQR_line_MHz": 60.1}, "Ir2": {"Vzz_1e21_V_per_m2": -7.44, "asymmetry": 0.0, "Vzz_axis": "along c", "isotope": "191Ir", "quadrupole_coupling_size_MHz": 147, "highest_NQR_line_MHz": 73.4}, "Cu": {"Vzz_1e21_V_per_m2": -0.42, "asymmetry": 0.0, "isotope": "63Cu", "quadrupole_coupling_size_MHz": 2.25, "highest_NQR_line_MHz": 1.13}, "Al": {"Vzz_1e21_V_per_m2": -0.38, "asymmetry": 0.95, "isotope": "27Al", "quadrupole_coupling_size_MHz": 1.36, "highest_NQR_line_MHz": 0.361}}}, "ground_state": {"method": "r²SCAN", "program": "dft", "energy_above_hull_meV_per_atom": 77, "magnetic_order": "antiferromagnetic"}, "notes_on_the_results": {"notes": ["By Löwdin's projections in the DFT code, Ir1's d orbitals hold 8.05 electrons, and dxy + dx²−y² − (dxz + dyz)/2 − dz² is −0.04, with z along the axis of Vzz; Ir2's d orbitals hold 8.09 electrons, and dxy + dx²−y² − (dxz + dyz)/2 − dz² is +0.04, with z along the axis of Vzz. These counts move charge from anions to cations, so they compare only between sites with like neighbours, and to about 0.03 electron. A positive imbalance makes Vzz more positive, but uneven p orbitals, which aren't counted, often outweigh it.", "The gradient at Ir1 and Ir2 is less sure than the known error says.", "At Zr, Fe, Cu and Al, a coarser mesh of k-points may change the gradient by up to a quarter, or by 0.04 × 10²¹ V/m² where it is small.", "Where the asymmetry is near 1, Vzz's sign and axis say little."]}, "run_times": {"this_property": ["r²SCAN single point with electric field gradients (16 atoms, 686 k-points, spin-polarised): 11 min on 4 vCPUs (Intel Xeon).", "r²SCAN single point with electric field gradients on a coarser k-mesh as a check (16 atoms, 360 k-points, spin-polarised): 3.8 min on 4 vCPUs (Intel Xeon).", "r²SCAN single point (16 atoms, 400 k-points, spin-polarised): 61 s on 16 vCPUs (AMD EPYC).", "Together these used 76 vCPU-minutes."]}}